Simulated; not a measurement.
{"material": "amorphous La₀.₇Al₀.₃O₀.₉₁N₀.₃₉ on monolayer MoTe₂", "family": "amorphous insulators on monolayer channels", "design": {"channel": "MoTe2", "host": "La", "guest": "Al", "share": 0.3, "nitrogen": 0.3}, "what": "one cell of amorphous La₀.₇Al₀.₃O₀.₉₁N₀.₃₉", "formula": "Al13La30N17O39", "method": "Quenched from the melt with the learned potential PET-MAD, which also gave the vibrations, and relaxed with its cell in r²SCAN (our DFT code). The gap with vibrations is from one snapshot, so its difference from the gap at rest is noisy. A gap is at Γ. It passes over one filled level for every 20 anions, and up to as many empty ones that are spread over fewer than ten atoms. The optical permittivity is from r²SCAN in VASP.", "check_against_measurements": {"summary": "This method failed its check, against 20 barriers for holes by photoemission on MoS₂ and WS₂ of one or more layers. A change of insulator was 1.31 eV off (root mean square), where 0.5 was allowed and predicting no change gives 1.28. The values were 1.0 eV off, and the worst, one each of TiO₂ and ZnO, 2.5 eV. Three changes of channel on silica were 0.95 eV off, against 0.57. Six conduction edges by internal photoemission were from 0.4 eV too low to 1.4 eV too high. These figures are from before hydrogen was tethered to the anions in the melt. The channel's gap, which the barrier for electrons subtracts, is unchecked, as are the density, the permittivity and the bonds.", "properties": {}}, "caveats": ["By our own rule, a cell is partly crystallised if its cations' strongest Bragg peak is over half a perfect crystal's. Glassy ones have 0.15 to 0.4 of it, and some lie between.", "The hybrid's gaps of these glasses can miss those of real films by about 2 eV either way. Silica's is 9.9 eV against a measured 8.9 (Afanas'ev and Stesmans, 2000)."], "quench_ps": 14.7, "partly_crystallised": false, "density_g_cm3": 5.427, "optical_permittivity_zz": 4.502, "gap_ev": {"r2scan": 2.429, "hse06": 3.194, "dielectric_dependent_pbe0": 3.718, "dielectric_dependent_pbe0_with_vibrations": 3.549}, "cations": {"Al": {"anions_around": 4.0, "median_bond_angstrom": 1.821}, "La": {"anions_around": 6.2, "median_bond_angstrom": 2.508}}, "largest_force_left_ev_angstrom": 0.052, "structure_from_learned_potential": {"lattice_angstrom": [[11.784, 0.0, 0.0], [0.0, 11.784, 0.0], [0.0, 0.0, 11.784]], "sites_fractional": [["Al", 0.6024, 0.0212, 0.4669], ["O", 0.1916, 0.9248, 0.0114], ["N", 0.9521, 0.0799, 0.1303], ["La", 0.2576, 0.8567, 0.8115], ["Al", 0.3824, 0.3209, 0.2962], ["La", 0.5534, 0.5282, 0.478], ["La", 0.4294, 0.8222, 0.5392], ["La", 0.4309, 0.6025, 0.8361], ["O", 0.3465, 0.5552, 0.4878], ["N", 0.3544, 0.7357, 0.9633], ["N", 0.4932, 0.7135, 0.3672], ["La", 0.6347, 0.8957, 0.7887], ["N", 0.2998, 0.6868, 0.7015], ["La", 0.4255, 0.3791, 0.0449], ["N", 0.1593, 0.7243, 0.1685], ["La", 0.6163, 0.1149, 0.2292], ["La", 0.59, 0.3548, 0.7827], ["N", 0.4317, 0.2072, 0.2011], ["Al", 0.8419, 0.1983, 0.1041], ["La", 0.1974, 0.2879, 0.8425], ["O", 0.6456, 0.3231, 0.5791], ["O", 0.1115, 0.8888, 0.6632], ["La", 0.3395, 0.0671, 0.0709], ["O", 0.4612, 0.2038, 0.9302], ["La", 0.0898, 0.2343, 0.1838], ["Al", 0.2581, 0.7983, 0.0711], ["La", 0.4105, 0.1015, 0.7272], ["O", 0.6813, 0.4544, 0.3367], ["La", 0.7468, 0.4444, 0.1277], ["Al", 0.7967, 0.5451, 0.3691], ["Al", 0.8269, 0.7633, 0.2314], ["O", 0.0473, 0.4166, 0.8572], ["La", 0.0447, 0.0428, 0.9482], ["O", 0.7665, 0.2608, 0.2239], ["Al", 0.168, 0.8884, 0.5224], ["Al", 0.5928, 0.8359, 0.3456], ["O", 0.3054, 0.4548, 0.8902], ["La", 0.3311, 0.0728, 0.3698], ["O", 0.8932, 0.7824, 0.5439], ["N", 0.6913, 0.8431, 0.22], ["Al", 0.9143, 0.3929, 0.9236], ["N", 0.9239, 0.3236, 0.0617], ["O", 0.6196, 0.1061, 0.7978], ["N", 0.6542, 0.8742, 0.503], ["O", 0.1301, 0.5448, 0.5869], ["La", 0.8652, 0.9703, 0.4494], ["La", 0.9393, 0.8198, 0.7367], ["O", 0.1371, 0.2965, 0.6491], ["O", 0.7335, 0.7532, 0.7016], ["N", 0.5807, 0.4648, 0.9626], ["La", 0.0015, 0.6438, 0.0727], ["La", 0.5218, 0.7942, 0.0818], ["La", 0.8197, 0.1517, 0.7511], ["O", 0.9138, 0.809, 0.107], ["O", 0.8139, 0.3642, 0.8069], ["La", 0.7449, 0.5948, 0.8259], ["Al", 0.5885, 0.12, 0.9474], ["O", 0.2283, 0.0772, 0.799], ["O", 0.8976, 0.0056, 0.6409], ["O", 0.9318, 0.6047, 0.7347], ["O", 0.4537, 0.8966, 0.7297], ["N", 0.9114, 0.4741, 0.4499], ["O", 0.2948, 0.9727, 0.5451], ["O", 0.5826, 0.5366, 0.7058], ["O", 0.929, 0.8225, 0.3276], ["O", 0.4624, 0.3302, 0.4257], ["La", 0.9598, 0.4173, 0.6365], ["O", 0.2477, 0.2765, 0.3582], ["Al", 0.2461, 0.64, 0.5651], ["Al", 0.5144, 0.2599, 0.548], ["O", 0.0832, 0.9845, 0.4408], ["La", 0.2701, 0.3748, 0.5345], ["N", 0.7171, 0.1394, 0.029], ["La", 0.005, 0.6601, 0.4374], ["O", 0.0058, 0.1682, 0.8096], ["N", 0.717, 0.1027, 0.4059], ["O", 0.9089, 0.2296, 0.5827], ["La", 0.1298, 0.5869, 0.7972], ["O", 0.3593, 0.8733, 0.1594], ["O", 0.1829, 0.1992, 0.0226], ["La", 0.0755, 0.1064, 0.6283], ["O", 0.5416, 0.9833, 0.0002], ["O", 0.5125, 0.1093, 0.5498], ["O", 0.3721, 0.4545, 0.2287], ["N", 0.4129, 0.2929, 0.6634], ["La", 0.3204, 0.6503, 0.2967], ["N", 0.2072, 0.7511, 0.4598], ["N", 0.8515, 0.6085, 0.2351], ["Al", 0.7444, 0.7566, 0.5524], ["O", 0.8601, 0.5299, 0.9745], ["N", 0.5029, 0.9729, 0.353], ["La", 0.0757, 0.9119, 0.2248], ["O", 0.0763, 0.7477, 0.8825], ["O", 0.2009, 0.07, 0.2224], ["La", 0.78, 0.9411, 0.0455], ["O", 0.8571, 0.9596, 0.8672], ["O", 0.7254, 0.6348, 0.471], ["La", 0.7829, 0.2898, 0.4292], ["O", 0.6529, 0.7631, 0.9289]]}, "structure_after_r2scan": {"lattice_angstrom": [[11.644, 0.207, -0.286], [0.207, 12.002, 0.27], [-0.286, 0.27, 11.796]], "sites_fractional": [["Al", 0.5945, 0.0267, 0.4599], ["O", 0.2007, 0.9255, 0.9991], ["N", 0.9445, 0.0797, 0.1333], ["La", 0.2656, 0.8561, 0.8051], ["Al", 0.3801, 0.3313, 0.299], ["La", 0.5574, 0.5374, 0.4774], ["La", 0.4309, 0.8219, 0.5471], ["La", 0.4527, 0.6089, 0.8444], ["O", 0.3485, 0.5563, 0.4853], ["N", 0.347, 0.7249, 0.9571], ["N", 0.4932, 0.7217, 0.3761], ["La", 0.6387, 0.8906, 0.8054], ["N", 0.3204, 0.695, 0.6929], ["La", 0.4226, 0.3795, 0.0484], ["N", 0.1615, 0.7301, 0.1636], ["La", 0.609, 0.1323, 0.2275], ["La", 0.5863, 0.3505, 0.7884], ["N", 0.4226, 0.2211, 0.2033], ["Al", 0.8356, 0.2046, 0.1019], ["La", 0.2108, 0.2793, 0.8437], ["O", 0.6627, 0.2932, 0.5955], ["O", 0.1077, 0.8797, 0.6627], ["La", 0.3422, 0.0534, 0.0846], ["O", 0.444, 0.1896, 0.9348], ["La", 0.0881, 0.225, 0.1807], ["Al", 0.2588, 0.794, 0.062], ["La", 0.4082, 0.1, 0.7214], ["O", 0.6798, 0.4642, 0.3418], ["La", 0.7503, 0.4533, 0.118], ["Al", 0.7967, 0.5517, 0.3662], ["Al", 0.8247, 0.7625, 0.2377], ["O", 0.0573, 0.4129, 0.855], ["La", 0.0431, 0.0468, 0.9481], ["O", 0.7698, 0.2704, 0.2205], ["Al", 0.1624, 0.8864, 0.5234], ["Al", 0.5821, 0.8467, 0.3426], ["O", 0.3101, 0.4503, 0.8808], ["La", 0.3279, 0.0867, 0.3817], ["O", 0.8831, 0.802, 0.5547], ["N", 0.6872, 0.8482, 0.2243], ["Al", 0.9238, 0.3925, 0.9208], ["N", 0.9273, 0.3182, 0.0582], ["O", 0.6108, 0.1082, 0.7979], ["N", 0.6439, 0.881, 0.4971], ["O", 0.149, 0.5424, 0.5993], ["La", 0.8609, 0.9718, 0.4463], ["La", 0.9362, 0.8265, 0.7449], ["O", 0.1493, 0.2873, 0.6492], ["O", 0.7272, 0.7559, 0.7003], ["N", 0.5822, 0.4546, 0.9688], ["La", 0.9997, 0.6533, 0.073], ["La", 0.5356, 0.7797, 0.0823], ["La", 0.8061, 0.1557, 0.7271], ["O", 0.9129, 0.8136, 0.1188], ["O", 0.8215, 0.3728, 0.8004], ["La", 0.7579, 0.5839, 0.7995], ["Al", 0.5809, 0.115, 0.945], ["O", 0.2249, 0.0727, 0.791], ["O", 0.8936, 0.0105, 0.6429], ["O", 0.9445, 0.6089, 0.7056], ["O", 0.4556, 0.9039, 0.7326], ["N", 0.9106, 0.4764, 0.4586], ["O", 0.2876, 0.9697, 0.549], ["O", 0.5904, 0.5273, 0.6951], ["O", 0.9272, 0.8119, 0.3395], ["O", 0.4697, 0.337, 0.4282], ["La", 0.9702, 0.4039, 0.6415], ["O", 0.2484, 0.2846, 0.3602], ["Al", 0.2553, 0.6418, 0.564], ["Al", 0.5234, 0.2573, 0.5507], ["O", 0.0721, 0.9869, 0.4422], ["La", 0.2753, 0.3793, 0.5355], ["N", 0.7042, 0.1523, 0.0317], ["La", 0.9907, 0.6571, 0.4855], ["O", 0.9959, 0.1668, 0.803], ["N", 0.7091, 0.1111, 0.4074], ["O", 0.9158, 0.2294, 0.5704], ["La", 0.1449, 0.5845, 0.8044], ["O", 0.3708, 0.8502, 0.1512], ["O", 0.1787, 0.1827, 0.0198], ["La", 0.0765, 0.1027, 0.6302], ["O", 0.5557, 0.972, 0.9934], ["O", 0.5022, 0.1109, 0.54], ["O", 0.3693, 0.4637, 0.2267], ["N", 0.4242, 0.2925, 0.6637], ["La", 0.3183, 0.6572, 0.2956], ["N", 0.1998, 0.7543, 0.4579], ["N", 0.8365, 0.6107, 0.226], ["Al", 0.7381, 0.7653, 0.5513], ["O", 0.8718, 0.5297, 0.9646], ["N", 0.4937, 0.9873, 0.3388], ["La", 0.0772, 0.8963, 0.2418], ["O", 0.066, 0.7354, 0.8892], ["O", 0.2053, 0.0554, 0.2276], ["La", 0.7835, 0.9599, 0.0637], ["O", 0.8383, 0.9509, 0.8743], ["O", 0.7384, 0.6457, 0.4704], ["La", 0.7818, 0.2952, 0.4243], ["O", 0.6224, 0.7272, 0.9135]]}, "run_times": ["r²SCAN and HSE06 on the channel in our DFT code, 2 runs (3 to 12 atoms): 17 to 235 s each on 16 vCPUs (AMD EPYC, Intel Xeon).", "melt, quench and vibrations of the glass with PET-MAD, 6 runs (99 atoms): 1,739 to 2,345 s each on 4 vCPUs (AMD EPYC).", "r²SCAN relaxation of the glass in our DFT code, 6 runs (99 atoms): 188 to 431 s each on 16 vCPUs (AMD EPYC).", "levels of the glass in our DFT code, once with HSE06 and twice with dielectric-dependent PBE0, 6 runs (99 atoms): 230 to 363 s each on 16 vCPUs (AMD EPYC).", "melt and quench of the film with PET-MAD, 16 runs (150 atoms): 1,892 to 2,724 s each on 4 vCPUs (AMD EPYC).", "relaxation of the sheet on the film with PET-MAD and D3, 16 runs (186 atoms): 389 to 907 s each on 4 vCPUs (AMD EPYC).", "r²SCAN+rVV10 relaxation of the stack in our DFT code, 16 runs (186 atoms): 154 to 288 s each on 16 vCPUs (AMD EPYC, Intel Xeon)."]}